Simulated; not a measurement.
{"series": "on α-cristobalite SiO₂(101) with 4.9 single silanols per nm²: first V(NMe₂)₄ binds at O–H and loses NMe₂ as HNMe₂; and in this step H₂O replaces the grafted group's NMe₂ with OH, releasing HNMe₂, with or without a helper, whose own adsorption counts in energies from the gas", "what_changes": "the helping molecule", "about": "These values are gathered from the members' own records, and the series may have further members that aren't given here. A pair of members is compared in the methods that have both. The methods disagree on it if two put it in opposite orders, each by more than any stated margin, and it's otherwise too close to tell if one is within that margin. Signs are counted likewise. A percentage is null where the mean size is within the margin. Agreement between methods doesn't show that they're right.", "quantities": [{"quantity": "the saddle's energy from the gas, in eV", "methods_and_checks": ["Plane-wave PAW DFT on slabs in the DFT code, with no zero-point terms. A learned potential proposed the structures, r²SCAN+rVV10 converged them, and any other method is a single point on those. This sort of step missed our check against measurements. Against 4 measured apparent activation energies, of silanes with silica's OH and of water with Al–CH₃, with zero-point terms added, r²SCAN+rVV10 was off by 0.27 eV on average (31% of their mean size), and too low in 2. On the same structures the error was 0.26 eV (30%) in HSE06-D3(BJ), 0.28 eV (33%) in rev-vdW-DF2, 0.48 eV (56%) in RPBE. Of 5 differences over 0.3 eV between those cases, r²SCAN+rVV10 had the right sign in 3, and was off by 0.45 eV (55%) on average. One reference was measured in supercritical CO₂, and one is our slope through two measured rates. No barrier of a metal precursor, or on a nitride, was checked. As a rough test of energies, one molecule's ligand exchanges in r²SCAN+rVV10 released this share of a whole cycle's measured heat, which includes the film's condensation: 72% for Al₂O₃. RPBE has no dispersion term, so can put a state that dispersion binds, as it does a large adsorbed molecule, far too high. The methods' agreement is therefore also counted without it. A value “on a cluster” is a hybrid's on the slab, corrected to the named method on a cluster that is cut from it, and so isn't independent of that hybrid's."], "members": [{"member": "none", "note": "Its own record lists a doubt. Its path was built on a form of the surface that lies above the prepared one, by 0.25 eV in r²SCAN+rVV10.", "r²SCAN+rVV10": -0.35, "CCSD(T) on a cluster": -0.21, "HSE06-D3(BJ)": -0.16, "rev-vdW-DF2": -0.19, "RPBE": 0.39, "ωB97M-V": -0.18}, {"member": "one H₂O from the gas, which passes the proton on", "note": "Its own record lists a doubt. Its path was built on a form of the surface that lies above the prepared one, by 0.26 eV in r²SCAN+rVV10.", "r²SCAN+rVV10": -0.42, "CCSD(T) on a cluster": -0.1, "HSE06-D3(BJ)": -0.06, "rev-vdW-DF2": -0.18, "RPBE": 0.97, "ωB97M-V": -0.14}], "agreement": {"margin": 0.03, "all methods but CCSD(T) on a cluster and RPBE": {"on_each_member's_sign": {"agree": 2, "disagree": 0}, "on_each_pair's_order": {"agree": 0, "disagree": 1}}, "all methods": {"on_each_member's_sign": {"agree": 0, "disagree": 2}, "on_each_pair's_order": {"agree": 0, "disagree": 1}}, "HSE06-D3(BJ) against r²SCAN+rVV10": {"on_each_member's_sign": {"agree": 2, "disagree": 0}, "on_each_pair's_order": {"agree": 0, "disagree": 1}, "mean_difference": 0.275, "mean_absolute_difference_as_percent_of_the_mean_size": 71.4, "mean_absolute_difference_in_changes_between_members_as_percent_of_their_mean_size": 242.9}, "rev-vdW-DF2 against r²SCAN+rVV10": {"on_each_member's_sign": {"agree": 2, "disagree": 0}, "on_each_pair's_order": {"agree": 0, "disagree": 0, "too_close_to_tell": 1}, "mean_difference": 0.2, "mean_absolute_difference_as_percent_of_the_mean_size": 51.9, "mean_absolute_difference_in_changes_between_members_as_percent_of_their_mean_size": 114.3}, "ωB97M-V against r²SCAN+rVV10": {"on_each_member's_sign": {"agree": 2, "disagree": 0}, "on_each_pair's_order": {"agree": 0, "disagree": 1}, "mean_difference": 0.225, "mean_absolute_difference_as_percent_of_the_mean_size": 58.4, "mean_absolute_difference_in_changes_between_members_as_percent_of_their_mean_size": 157.1}, "CCSD(T) on a cluster against r²SCAN+rVV10": {"on_each_member's_sign": {"agree": 2, "disagree": 0}, "on_each_pair's_order": {"agree": 0, "disagree": 1}, "mean_difference": 0.23, "mean_absolute_difference_as_percent_of_the_mean_size": 59.7, "mean_absolute_difference_in_changes_between_members_as_percent_of_their_mean_size": 257.1}, "RPBE against r²SCAN+rVV10": {"on_each_member's_sign": {"agree": 0, "disagree": 2}, "on_each_pair's_order": {"agree": 0, "disagree": 1}, "mean_difference": 1.06, "mean_absolute_difference_as_percent_of_the_mean_size": 276.6, "mean_absolute_difference_in_changes_between_members_as_percent_of_their_mean_size": 928.6}}}, {"quantity": "the reaction energy, in eV", "methods_and_checks": ["Plane-wave PAW DFT on slabs in the DFT code, with no zero-point terms. A learned potential proposed the structures, r²SCAN+rVV10 converged them, and any other method is a single point on those. This sort of step missed our check against measurements. Against 4 measured apparent activation energies, of silanes with silica's OH and of water with Al–CH₃, with zero-point terms added, r²SCAN+rVV10 was off by 0.27 eV on average (31% of their mean size), and too low in 2. On the same structures the error was 0.26 eV (30%) in HSE06-D3(BJ), 0.28 eV (33%) in rev-vdW-DF2, 0.48 eV (56%) in RPBE. Of 5 differences over 0.3 eV between those cases, r²SCAN+rVV10 had the right sign in 3, and was off by 0.45 eV (55%) on average. One reference was measured in supercritical CO₂, and one is our slope through two measured rates. No barrier of a metal precursor, or on a nitride, was checked. As a rough test of energies, one molecule's ligand exchanges in r²SCAN+rVV10 released this share of a whole cycle's measured heat, which includes the film's condensation: 72% for Al₂O₃. RPBE has no dispersion term, so can put a state that dispersion binds, as it does a large adsorbed molecule, far too high. The methods' agreement is therefore also counted without it. A value “on a cluster” is a hybrid's on the slab, corrected to the named method on a cluster that is cut from it, and so isn't independent of that hybrid's."], "members": [{"member": "none", "note": "Its own record lists a doubt. Its path was built on a form of the surface that lies above the prepared one, by 0.25 eV in r²SCAN+rVV10.", "r²SCAN+rVV10": -0.4, "HSE06-D3(BJ)": -0.39, "rev-vdW-DF2": -0.35, "RPBE": -0.78, "ωB97M-V": -0.41}, {"member": "one H₂O from the gas, which passes the proton on", "note": "Its own record lists a doubt. Its path was built on a form of the surface that lies above the prepared one, by 0.26 eV in r²SCAN+rVV10.", "r²SCAN+rVV10": -0.38, "HSE06-D3(BJ)": -0.35, "rev-vdW-DF2": -0.32, "RPBE": -0.74, "ωB97M-V": -0.39}], "agreement": {"margin": 0.03, "all methods but RPBE": {"on_each_member's_sign": {"agree": 2, "disagree": 0}, "on_each_pair's_order": {"agree": 0, "disagree": 0, "too_close_to_tell": 1}}, "all methods": {"on_each_member's_sign": {"agree": 2, "disagree": 0}, "on_each_pair's_order": {"agree": 0, "disagree": 0, "too_close_to_tell": 1}}, "HSE06-D3(BJ) against r²SCAN+rVV10": {"on_each_member's_sign": {"agree": 2, "disagree": 0}, "on_each_pair's_order": {"agree": 0, "disagree": 0, "too_close_to_tell": 1}, "mean_difference": 0.02, "mean_absolute_difference_as_percent_of_the_mean_size": 5.1, "mean_absolute_difference_in_changes_between_members_as_percent_of_their_mean_size": null}, "rev-vdW-DF2 against r²SCAN+rVV10": {"on_each_member's_sign": {"agree": 2, "disagree": 0}, "on_each_pair's_order": {"agree": 0, "disagree": 0, "too_close_to_tell": 1}, "mean_difference": 0.055, "mean_absolute_difference_as_percent_of_the_mean_size": 14.1, "mean_absolute_difference_in_changes_between_members_as_percent_of_their_mean_size": null}, "ωB97M-V against r²SCAN+rVV10": {"on_each_member's_sign": {"agree": 2, "disagree": 0}, "on_each_pair's_order": {"agree": 0, "disagree": 0, "too_close_to_tell": 1}, "mean_difference": -0.01, "mean_absolute_difference_as_percent_of_the_mean_size": 2.6, "mean_absolute_difference_in_changes_between_members_as_percent_of_their_mean_size": null}, "RPBE against r²SCAN+rVV10": {"on_each_member's_sign": {"agree": 2, "disagree": 0}, "on_each_pair's_order": {"agree": 0, "disagree": 0, "too_close_to_tell": 1}, "mean_difference": -0.37, "mean_absolute_difference_as_percent_of_the_mean_size": 94.9, "mean_absolute_difference_in_changes_between_members_as_percent_of_their_mean_size": null}}}]}